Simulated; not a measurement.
{"formula": "Rb2BiPuSe4", "space_group": "P2/m", "property": "electric field gradients and quadrupole couplings", "method": {"name": "r²SCAN+rVV10", "program": "dft", "known_error": "In our tests on 74 crystals, none a known magnet or with a U, 83 quadrupole couplings lay typically 10% from the measured ones, but small ones can be far off, and in four salts with nearly degenerate d orbitals Fe's Mössbauer splittings were mostly 1.6 to 3 times too large."}, "notes": ["The gradients are for atoms at rest. Vzz is the tensor's principal value of largest size. A coupling is the size of eQVzz/h, for the isotope's tabulated quadrupole moment Q (Stone, IAEA, INDC(NDS)-0833, 2021, and for Bi arXiv:2503.19488). A site's number counts its element's sites in the structure's order. The gradients are calculated with harder PAW data than usual, which can change the gradients at elements other than Bi by about a tenth.", "Spin–orbit coupling is left out, which can move the gradients at and beside Bi and Pu. In our tests it moved some heavy elements' by next to nothing, and Bi's in Bi₂Se₃ by over half.", "The gradients are those of the magnetic state, whose order, uneven filling of the orbitals or slight distortion can give a site a gradient or an asymmetry that the structure's symmetry forbids. Where it makes a site's atoms differ, the largest is given. An NQR line leaves out the hyperfine field of that order, which would split it.", "The remaining notes are on the crystal's structure and ground state.", "A partly filled 5f shell has several states in r²SCAN, and a calculation can end in one that is up to 0.1 eV per atom above the lowest, with another gap and another ranking of the magnetic orders.", "r²SCAN puts the filled 5f levels of plutonium too high and the empty ones too low, so the real gap may be much wider than r²SCAN's.", "The ground state's two gaps alone don't show whether spin–orbit coupling has inverted the bands.", "With spin–orbit coupling a gap in r²SCAN+rVV10 is usually too narrow, unless the bands are inverted, so it needn't be nearer the real one than the gap without.", "r²SCAN+rVV10 can choose the wrong magnetic order, or give one to a crystal that really has none."], "caution": "Some of these results are doubtful; see the notes after them.", "values": {"sites": {"Rb1": {"Vzz_1e21_V_per_m2": -4.69, "asymmetry": 0.05, "isotope": "87Rb", "quadrupole_coupling_size_MHz": 15.1, "highest_NQR_line_MHz": 7.57}, "Rb2": {"Vzz_1e21_V_per_m2": -4.25, "asymmetry": 0.01, "isotope": "87Rb", "quadrupole_coupling_size_MHz": 13.7, "highest_NQR_line_MHz": 6.86}, "Bi": {"Vzz_1e21_V_per_m2": -5.66, "asymmetry": 0.89, "Vzz_axis": "at 46° to its shortest bond (to Se)", "isotope": "209Bi", "quadrupole_coupling_size_MHz": 57.8, "highest_NQR_line_MHz": 8.98}, "Pu": {"Vzz_1e21_V_per_m2": null}, "Se1": {"Vzz_1e21_V_per_m2": -15.9, "asymmetry": 0.25}, "Se2": {"Vzz_1e21_V_per_m2": 12.5, "asymmetry": 0.01}}}, "structure": {"cell": {"a": 7.458, "b": 4.326, "c": 8.253, "beta": 107.56}, "sites": [["Rb", "1a", 0, 0, 0], ["Rb", "1e", 0.5, 0.5, 0], ["Bi", "1f", 0, 0.5, 0.5], ["Pu", "1g", 0.5, 0, 0.5], ["Se", "2m", 0.2367, 0, 0.7031], ["Se", "2n", 0.269, 0.5, 0.2987]], "relaxed_in": "r²SCAN+rVV10", "starting_structure": "a calculated one from the Alexandria database"}, "ground_state": {"method": "r²SCAN+rVV10", "program": "dft", "energy_above_hull_meV_per_atom": 0, "magnetic_order": "antiferromagnetic", "kind_of_order_is_decided_in_this_method": false}, "notes_on_the_results": {"notes": ["In 10²¹ V/m², Vzz comes out as −7.74 (asymmetry 0.41) at Pu. That isn't given as a value, since the f shell may be partly filled, and this calculation can't be relied on for which of its orbitals are filled.", "By Löwdin's projections, Bi's p orbital along the axis of Vzz holds 0.77 electrons, and the two across it 0.72 each on average. These counts move charge from anions to cations, so they compare only between sites with like neighbours, and to about 0.03 electron. In our tests an imbalance of under 0.2 electron followed the gradient poorly.", "Where the asymmetry is near 1, Vzz's sign and axis say little.", "The remaining notes are on the crystal's structure and ground state.", "The ground state's moments on plutonium are the spins alone, without the orbital moments that spin–orbit coupling brings. The real moments on plutonium, and their order, may be quite different, or they may vanish.", "The magnetic order is undecided, since the lowest states are too close to rank with confidence.", "The gap depends on the order: in r²SCAN+rVV10 and on the same k-points, another state, with a net moment of 5.0 μB per formula unit, has a gap that is 0.07 eV narrower."]}, "run_times": {"this_property": ["r²SCAN+rVV10 single point with electric field gradients (16 atoms, 80 k-points, spin-polarised, 800 eV cutoff): 13 min on 16 vCPUs (Intel Xeon).", "r²SCAN+rVV10 single point (16 atoms, 80 k-points, spin-polarised): 3.4 min on 16 vCPUs (Intel Xeon).", "Together these used 4.3 vCPU-hours."]}}